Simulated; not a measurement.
{"formula": "CaCo3Rh4O12", "space_group": "Im-3", "property": "altermagnetism and spin splitting", "method": {"name": "r²SCAN+U (U = 2.3 eV on Co)", "program": "dft", "known_error": "Its classing of a given order agreed with a second analysis for all 137 antiferromagnets in our tests, so it is as sure as the calculated order and structure."}, "notes": ["These values belong to the calculated collinear order, which may well not be the real one, and another order would have others.", "In the calculated order, spins are opposed in all of the Co–Co pairs at 3.70 Å and in none at 5.24 Å. The real crystal's pattern can be another.", "The remaining notes are on the crystal's structure and ground state.", "r²SCAN+U can choose the wrong magnetic order, or give one to a crystal that really has none."], "caution": "The crystal's structure or ground state is in some doubt; see the notes after the results.", "structure": {"cell": {"a": 7.407}, "sites": [["Ca", "2a", 0, 0, 0], ["Co", "6b", 0, 0.5, 0.5], ["Rh", "8c", 0.25, 0.25, 0.25], ["O", "24g", 0, 0.1709, 0.3166]], "relaxed_in": "r²SCAN+U (U = 2.3 eV on Co)", "starting_structure": "a calculated one from the Open Quantum Materials Database"}, "values": {"is_altermagnet": false, "largest_spin_moment_within_a_sphere_μB": 1.77}, "ground_state": {"method": "r²SCAN+U", "program": "dft", "energy_above_hull_meV_per_atom": 64, "magnetic_order": "antiferromagnetic", "kind_of_order_is_decided_in_this_method": false}, "notes_on_the_results": {"notes": ["It isn't an altermagnet, since a translation takes one spin's atoms to the other's, which makes the two spins' bands the same at every k-point. None of the orders that were searched is one.", "The remaining notes are on the crystal's structure and ground state.", "The magnetic order is undecided, since the lowest states are too close to rank with confidence.", "The ground state's Fermi level lies about 0.1 eV below a gap of about 0.3 eV, with 2 holes between them for every 40 atoms.", "The crystal comes out as a metal with its U, which suits insulators: a U favours moments, and an order of charges or orbitals that would open a gap can be missed."]}}